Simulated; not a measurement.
{"formula": "Y4MgZn2Al", "space_group": "R-3m", "property": "Bader charges", "method": {"name": "r²SCAN, with Bader's analysis of the density", "program": "our DFT code", "known_error": "In our tests on over 100 crystals, our DFT code's and VASP's mean charges of an element differed by 0.01 e in the median, and by about 0.3 e at most, in perchlorates, where our DFT code's match a calculation with all the electrons."}, "notes": ["Sites are numbered by element in the order of the structure's list, and are given only where an element's atoms differ by 0.05 e or more.", "A Bader charge is not an oxidation state: in a salt it's usually smaller, and in an alloy it also counts how the atoms share the space.", "Our own script averages the atoms' charges, and gives any maximum of the density on a bond between two like atoms of a non-metal or metalloid to those atoms.", "Electrons between the atoms, as in an electride, count as an atom's unless the density has a maximum there."], "structure": {"cell": {"a": 5.143, "c": 25.265}, "sites": [["Y", "6c", 0, 0, 0.1285], ["Y", "6c", 0, 0, 0.3789], ["Mg", "3a", 0, 0, 0], ["Zn", "6c", 0, 0, 0.2568], ["Al", "3b", 0, 0, 0.5]], "relaxed_in": "r²SCAN", "starting_structure": "a calculated one from the Alexandria database"}, "values": {"mean_charges_e": {"Y": 1.35, "Mg": 0.08, "Zn": -1.81, "Al": -1.87}, "charges_of_unlike_sites_e": {"Y1": 1.39, "Y2": 1.32}, "mean_basin_volumes_Å3": {"Y": 18.9, "Mg": 19.2, "Zn": 32.1, "Al": 33.7}}, "ground_state": {"method": "r²SCAN", "program": "our DFT code", "energy_above_hull_meV_per_atom": 34, "magnetic_order": "none"}, "run_times": {"this_property": ["Our DFT code, r²SCAN single point with Bader charges (8 atoms, 500 k-points): 17 s on 4 vCPUs (AMD EPYC)."]}}